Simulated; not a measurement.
{"capacitor": "A film of polar (Pca2₁) ZrO₂ (001), 6 cation planes thick, at the polar bulk's lattice, between Mo(110) electrodes", "model": "It's a periodic stack at 0 K, which starts as one domain with abrupt, coherent interfaces, though the search may move their outermost anions. One slab of the electrode joins the film's top to the next image's bottom, which shorts the capacitor. The cell's area is 80.0 Å², each plane has 6 of the film's cations, and the electrodes are strained onto it. Unless a change is named, the film starts stoichiometric, with each face ending in half of a plane of O, one for each outermost cation. Polarisation is counted from the cubic fluorite's, with every O kept between its two planes of cations.", "method": "Plane-wave PAW DFT in VASP 6.6.1 at 520 eV, with 2 irreducible k-points, Gaussian smearing of 0.15 eV and no spin. For each face the learned potential PET-MAD proposed structures, from a basin-hopping search of the registry and the outermost atoms' places, at one orientation of the electrode. Where it found several low ones, they were ranked by three DFT steps each, in a film of 6 cation planes whose middle was held as in the bulk. The whole stack's atoms and its third cell vector were then relaxed in r²SCAN+rVV10, with PET-MAD proposing the steps. Every other method is a single point on that structure. A barrier is the distance from the Fermi level to the film's band edge, extrapolated to its outermost cations along the straight line of the electrostatic potential at its middle's atoms, whose slope is the field. In a polar (001) fluorite that line is fitted with a tail from each face, which falls to 31% a plane, so its field is the one that the middle would have without the faces' distortions. r²SCAN+rVV10's edges are those of a crystal that repeats the film's middle, on a Γ-centred mesh and without spin–orbit coupling. Each other method's edges are those, moved by its difference from r²SCAN+rVV10 in the bulk. r²SCAN+rVV10, PBEsol, LDA and RPBE, whose gaps are too small, are each self-consistent in the whole stack. The values with HSE06's edges keep r²SCAN+rVV10's potential and Fermi level in the stack. The polarisation is the Berry phase of the crystal that repeats the middle, and the displacement field adds the electrons' response to the film's field, by PBEsol's optical permittivity. A layer's offset is null where it lacks a fifth or more of the bulk's anions. A contact is a pair within 1.2 times the sum of its covalent radii, and isn't a bond where anions lie between two metals.", "known_errors": "These ideal interfaces miss our marks against measured ones, which are rough, oxidised and full of defects. Our 52 barriers with HSE06's edges are a mean of 0.6 eV (28%) off, counting three that we couldn't calculate as wholly wrong, and their changes between electrodes 0.47 eV (94%), with 71% of signs right. In GaN the Fermi level always came out too near the valence band, by up to 1.2 eV. In our own tests, HSE06 in the whole stack differed from its edges alone by a mean of 0.15 eV, and by up to 0.7 (25%). An electrode twice as thick moved two stacks' barriers by up to 0.07 eV (3%), and Quantum ESPRESSO matched VASP's PBEsol barriers to a mean of 0.01 eV (under 1%). The barriers' changes on switching also miss our mark. Eight are a mean of 0.7 eV (130%) from measured ones, which is worse than guessing no change. SrRuO₃'s screening length on BaTiO₃ is 2.1 and 3.4 times two measured ones. An electrode twice as thick moved two stacks' changes by 0.05 eV (14 and 10%). Faces of nearly the same energy can have very different barriers, and the search can miss a lower one. Between HfO₂, Hf₀.₅Zr₀.₅O₂ and ZrO₂ on one electrode, beyond the usual shift between those films, 30% of the barriers differed by over 0.25 eV (14% of their mean), and the worst by 2.5 eV, which can reverse the change on switching. So such a difference may come from the face that was found, and not from the film or electrode.", "numerical_checks": "The relaxation took 6 DFT points, and left a largest force of 0.015 eV/Å. A single point with spin ended with no moment over 0.05 µB.", "doubts": ["Some of these results are doubtful; see the notes after them."], "the_film's_bulk": {"lattice": "stress-free", "atoms_in_its_cell": 12, "that_cell's_r²SCAN+rVV10_edges_A": [5.269, 5.059, 5.081], "angles_deg": [90.0, 90.0, 90.0], "gaps_eV": {"r²SCAN+rVV10": 4.39, "PBEsol": 3.83, "LDA": 3.79, "RPBE": 3.93, "TASK": 5.1, "HSE06": 5.53}, "the_polar_phase's_r²SCAN+rVV10_polarisation_across_the_film_uC_per_cm2": 54.3, "its_PBEsol_optical_permittivity": 5.43}, "the_electrodes": {"crystal": "bcc Mo", "face": "Mo(110)", "r²SCAN+rVV10_bulk_a_b_c_A": [3.14, 3.14, 3.14], "principal_strains_to_fit_the_film_percent": [3.0, 1.2], "atomic_planes": 5, "atoms_in_its_first_plane": {"Mo": 11}}, "polarised_upwards": {"outcome": "It stays polar, with 97% of the bulk's polarisation across its middle.", "between_the_outermost_cation_planes_A": 12.63, "r²SCAN+rVV10_in_the_middle": {"upward_polarisation_of_its_structure_at_no_field_uC_per_cm2": 52.6, "strain_across_the_film_percent": -0.2}, "r²SCAN+rVV10_cation_planes_from_the_bottom": {"height_A": [0.0, 2.51, 5.06, 7.6, 10.13, 12.63], "cations'_offset_above_their_layer's_anions_A": [null, 0.27, 0.29, 0.29, 0.29, null], "that_offset_in_the_bulk_A": [0.29, 0.29, 0.29, 0.29, 0.29, 0.29], "states_at_the_Fermi_level_per_eV_and_cation": [0.09, 0.0055, 0.00034, 0.00065, 0.0077, 0.15], "cations'_mean_Bader_charge_e": [2.45, 2.68, 2.68, 2.68, 2.67, 2.27]}, "r²SCAN+rVV10_interfaces": {"bottom": {"outermost_cations_to_the_electrode's_first_plane_A": 2.79, "that_plane's_buckling_A": 0.27, "outermost_non-metals'_heights_beyond_those_cations_A": {"O": [1.16, 1.19, 1.22, 1.37, 1.37, 1.5]}, "contacts_from_the_film_to_the_electrode": [{"pair": "O–Mo", "per_nm2": 18.8, "shortest_and_mean_A": [2.06, 2.18]}, {"pair": "Zr–Mo", "per_nm2": 26.3, "shortest_and_mean_A": [2.94, 3.42]}], "Bader_charge_of_the_electrode's_nearer_half_e_per_nm2": 3.05, "outermost_non-metals'_mean_Bader_charges_e": {"O": -1.25}, "search": "PET-MAD relaxed 192 structures, and DFT tried 4. In J/m² over the chosen one they had 0.00, 0.04, 0.07, 0.21 in r²SCAN+rVV10, roughly, and 0.00, 0.04, 0.13, 0.20 on PET-MAD."}, "top": {"outermost_cations_to_the_electrode's_first_plane_A": 2.57, "that_plane's_buckling_A": 0.32, "outermost_non-metals'_heights_beyond_those_cations_A": {"O": [0.29, 0.38, 0.49, 0.86, 0.86, 1.13]}, "contacts_from_the_film_to_the_electrode": [{"pair": "O–Mo", "per_nm2": 11.3, "shortest_and_mean_A": [2.08, 2.16]}, {"pair": "Zr–Mo", "per_nm2": 27.5, "shortest_and_mean_A": [2.79, 3.23]}], "the_film_is_reconstructed_here": "Its atoms under the outermost cations lie up to 0.8 Å from the bulk's sites.", "Bader_charge_of_the_electrode's_nearer_half_e_per_nm2": 0.43, "outermost_non-metals'_mean_Bader_charges_e": {"O": -1.26}, "search": "PET-MAD relaxed 192 structures, and DFT tried 4. In J/m² over the chosen one they had 0.16, 0.07, 0.00, 0.05 in r²SCAN+rVV10, roughly, and -0.09, -0.02, 0.00, 0.00 on PET-MAD."}}, "r²SCAN+rVV10_structure": {"formula": "O72Zr36Mo55", "cell_A": [[5.269, 0.0, 0.0], [0.0, 15.177, 0.0], [0.536, -1.968, 26.627]], "only_these_atoms_are_printed": "those from 0.7 Å inside the outermost cations' planes to 3.7 Å outside", "atoms_x_y_z_A": "Mo 3.43 13.21 -2.94; Mo 0.68 14.72 -2.93; Mo 2.11 6.36 -2.90; Mo 3.89 10.64 -2.85; Mo 4.95 5.02 -2.85; Mo 2.44 3.52 -2.74; Mo 0.98 11.91 -2.73; Mo 1.53 9.36 -2.72; Mo 3.01 0.79 -2.69; Mo 4.38 7.68 -2.68; Mo 5.20 2.12 -2.66; O 1.36 4.98 -1.50; O 4.16 3.70 -1.37; O 3.40 9.20 -1.37; O 0.73 13.49 -1.22; O 3.31 14.37 -1.19; O 0.65 8.35 -1.16; Zr 5.09 15.06 -0.07; Zr 2.46 7.69 -0.02; Zr 5.10 10.05 -0.01; Zr 2.45 12.76 -0.01; Zr 2.61 2.53 0.04; Zr 5.15 5.02 0.08; O 0.84 1.58 0.63; O 3.42 6.01 0.69; Zr 0.21 2.51 12.43; Zr 2.73 5.09 12.57; Zr 0.12 7.68 12.65; Zr 2.78 15.00 12.70; Zr 0.06 12.75 12.71; Zr 2.78 9.87 12.71; O 2.03 6.95 12.92; O 4.63 5.83 13.00; O 4.13 11.23 13.12; O 1.73 1.41 13.49; O 1.48 11.38 13.49; O 1.18 3.98 13.76; Mo 2.05 7.32 15.04; Mo 4.75 5.83 15.08; Mo 0.73 0.23 15.11; Mo 1.45 9.97 15.19; Mo 1.34 12.75 15.19; Mo 3.73 14.10 15.20; Mo 3.08 1.72 15.21; Mo 4.37 8.59 15.23; Mo 4.04 11.35 15.23; Mo 0.04 3.05 15.35; Mo 2.48 4.46 15.36"}}, "notes_on_the_results": {"doubts": ["The film is too thin to have a bulk-like middle, so no barrier or field is given, and its polarisation is rough."]}, "run_times": ["r²SCAN+rVV10 relaxation of the film's bulk crystal in VASP (12 atoms): 608 s on 32 vCPUs (AMD EPYC).", "r²SCAN+rVV10, PBEsol, LDA, RPBE, TASK band edges of the film's bulk crystal in VASP (12 atoms): 92 s on 32 vCPUs (AMD EPYC).", "HSE06 band edges of the film's bulk crystal in VASP (12 atoms): 2,387 s on 32 vCPUs (AMD EPYC).", "r²SCAN+rVV10 Berry phases and PBEsol optical permittivity of the film's bulk crystal in VASP (12 atoms): 736 s on 32 vCPUs (AMD EPYC).", "r²SCAN+rVV10 relaxation of an electrode's bulk crystal in VASP (2 atoms): 164 s on 16 vCPUs (AMD EPYC).", "search for an interface's structure with the learned potential PET-MAD, 2 runs (127 atoms): 561 to 710 s each on 32 vCPUs (AMD EPYC).", "first relaxation of a capacitor with the learned potential PET-MAD, 7 runs (163 atoms): 13 to 34 s each on 8 vCPUs (AMD EPYC, Intel Xeon).", "r²SCAN+rVV10 relaxation of a capacitor in VASP, with steps from PET-MAD, 8 runs (163 atoms): 1,697 to 3,598 s each on 32 vCPUs (AMD EPYC, Intel Xeon).", "r²SCAN+rVV10 single point of a capacitor in VASP, with Bader charges by critic2 (163 atoms): 946 s on 32 vCPUs (AMD EPYC).", "PBEsol, LDA, RPBE single points of a capacitor in VASP (163 atoms): 1,054 s on 32 vCPUs (AMD EPYC).", "PBEsol single point of a capacitor in VASP (163 atoms): 854 s on 32 vCPUs (AMD EPYC).", "r²SCAN+rVV10 single point of a capacitor with spin in VASP (163 atoms): 1,544 s on 32 vCPUs (AMD EPYC).", "TASK single point of a capacitor in VASP (163 atoms): 1,113 s on 32 vCPUs (AMD EPYC).", "r²SCAN+rVV10 band edges and Berry phase of a crystal that repeats the film's middle in VASP (12 atoms): 119 s on 32 vCPUs (AMD EPYC)."]}